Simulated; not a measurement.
{"formula": "SrYIn6", "space_group": "P4/mmm", "property": "Bader charges", "method": {"name": "r²SCAN, with Bader's analysis of the density", "program": "our DFT code", "known_error": "In our tests on over 100 crystals, our DFT code's and VASP's mean charges of an element differed by 0.01 e in the median, and by about 0.3 e at most, in perchlorates, where our DFT code's match a calculation with all the electrons."}, "notes": ["Sites are numbered by element in the order of the structure's list, and are given only where an element's atoms differ by 0.05 e or more.", "A Bader charge is not an oxidation state: in a salt it's usually smaller, and in an alloy it also counts how the atoms share the space.", "Our own script averages the atoms' charges, and gives any maximum of the density on a bond between two like atoms of a non-metal or metalloid to those atoms.", "Electrons between the atoms, as in an electride, count as an atom's unless the density has a maximum there."], "values": {"mean_charges_e": {"Sr": 1.23, "Y": 1.47, "In": -0.45}, "charges_of_unlike_sites_e": {"In1": -0.4, "In2": -0.47, "In3": -0.46}, "mean_basin_volumes_Å3": {"Sr": 18.9, "Y": 17.7, "In": 28.8}}, "structure": {"cell": {"a": 4.711, "c": 9.425}, "sites": [["Sr", "1a", 0, 0, 0], ["Y", "1b", 0, 0, 0.5], ["In", "1c", 0.5, 0.5, 0], ["In", "1d", 0.5, 0.5, 0.5], ["In", "4i", 0, 0.5, 0.2585]], "relaxed_in": "r²SCAN", "starting_structure": "a calculated one from the Alexandria database"}, "ground_state": {"method": "r²SCAN", "program": "our DFT code", "energy_above_hull_meV_per_atom": 56, "magnetic_order": "none"}, "run_times": {"this_property": ["Our DFT code, r²SCAN single point with Bader charges (8 atoms, 432 k-points): 14 s on 4 vCPUs (AMD EPYC)."]}}